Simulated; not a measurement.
{"step": "Ir(CH2CHCHCH2)* + O* → Ir(CH2CHCHCH)* + OH*", "face": "Ir(100)", "about": "Part of a network of reactions for the thermal atomic layer deposition of Ir on itself. The slab was cut from the crystal at rev-vdW-DF2's lattice (a = 3.859 Å), and is 7.7 Å thick, with its lowest 60% of atoms held. In rev-vdW-DF2 its surface energy is 22% above that of the lowest face that was tried, (111). In rev-vdW-DF2's tests of this slab with Cl, CO and an adatom, a finer k-mesh than the energies' moved an energy of adsorption by up to 0.009 eV (0.5%), a wider cell (where the site was the same) by 0.02 eV (0.9%), and more held layers by 0.06 eV (3.3%), where the percentages are of those energies' mean size. This face is as it was cut. A real clean Ir(100) takes on a denser, nearly hexagonal top layer, which many adsorbates undo, and which wasn't calculated.", "method": "Plane-wave PAW DFT in our DFT code. rev-vdW-DF2 made the structures and vibrations, from starts that learned potentials proposed, and r²SCAN+rVV10, optB88-vdW and RPBE are single points on those structures. optB88-vdW is close kin to rev-vdW-DF2, so their agreement shows little, and RPBE has no dispersion, so it binds large fragments too weakly. A star marks what is adsorbed. Each fragment is alone in its cell on a clean face, where a film that grows is crowded and rough. Energies are electronic, with no zero-point energy unless they say so. The slab is Ir80, with its lowest 48 atoms held, in a cell of 1.19 nm² by 25 Å, with a dipole correction. Its k-mesh is 2×2 shifted for structures and 3×3 shifted for energies, which are extrapolated from a Gaussian smearing of 0.2 eV. Each energy had a search for lower electronic states. rev-vdW-DF2's also tested for a magnet, and the other methods have spin only where it found one. Wavenumbers are with the slab held still, so by the reduced mass the stretch of a bond to one of its atoms is too low, by up to about half where that atom is much the lighter. Reactants and products are each at their lowest found, and apart, from runs that aren't among those timed here. Atoms count as bonded within 1.22 times the sum of their covalent radii plus 0.1 Å, and hollows of different stacking aren't told apart.", "search": "The learned potential PET-MAD began 18 scans and 40 guesses with the bonds half made, and refined the lowest, which it also tried at 24 other places. Another learned potential climbed from 32 copies of the lowest tops. DFT tried 3 of the lowest paths, and a lower one may exist. Moves between sites and conformers are taken to be faster than the step. One calculator jumped between all these structures, which is the likely cause of any warning on its trajectory's energy.", "known_errors": ["Against 15 barriers of small molecules on Ru, Rh, Ir and NiAl, derived from measurements (three are those of functionals that match molecular beams, one of them RPBE), the mean absolute error was 0.41 eV (46% of the mean size) in rev-vdW-DF2, 0.50 (55%) in r²SCAN+rVV10, 0.35 (39%) in optB88-vdW and 0.16 (18%) in RPBE. On average rev-vdW-DF2 put the 7 from the gas 0.56 eV (77%) too low, the 5 splittings on the surface 0.29 eV (31%) too low and the 3 recombinations 0.28 eV (22%) too high. In rev-vdW-DF2, 29 differences between them of over 0.2 eV (0.87 on average) were 58% off, and 86% had the right sign. So rev-vdW-DF2 missed our pass mark (0.2 eV and 25%, with differences under 50% off and 85% right in sign). RPBE met it. Trends between faces are barely tested. No measured case had a halogen, a precursor or a large ligand, or was on Mo or a silicide.", "In all 26 whole reactions that were checked against tabulated enthalpies (of metal halides, carbonyls and RuO₄), all four methods put the way from the gaseous precursor to the film too far uphill, by a mean 1.6 to 1.9 eV a molecule (47% to 57% of the mean size). Their spread doesn't show this error, and how it's shared among the steps is unknown.", "A random 162 steps were searched again on PET-MAD alone, about three times as hard and from another seed. In rev-vdW-DF2 its top was over 0.1 eV lower (about 14% of a typical barrier) in 24, and that much higher in 11. Only 10 of the lower ones were converged saddles that lead to the products, and those were at most 0.5 eV lower.", "As a test of the program alone, VASP made r²SCAN+rVV10 single points on the same structures for 1099 steps of smaller fragments without spin. Its barriers differed from our DFT code's by a mean 0.004 eV (0.6% of their mean size), and by at most 0.03."], "outcome": "The top is a saddle that was converged on DFT's forces, with a negative curvature along its mode. DFT relaxations from its two sides gave the structures before and after it. Those could stop at 0.05 eV/Å, so either may be a shelf and no true minimum.", "top_above_the_reactants_eV": {"rev-vdW-DF2": 1.07, "r²SCAN+rVV10": 1.05, "optB88-vdW": 1.19, "RPBE": 1.11, "range": "0.14 eV, 13% of their mean size (0.14 eV without RPBE)"}, "reaction_energy_eV": {"rev-vdW-DF2": -0.13, "r²SCAN+rVV10": -0.22, "optB88-vdW": -0.06, "RPBE": -0.05, "range": "0.17 eV, 148% of their mean size (0.16 eV without RPBE)", "signs": "agree"}, "rates": {"about": "By transition-state theory, at kT/h over the highest in free energy of the top and the two sides, with no tunnelling, diffusion or count of equivalent paths. Where two fragments meet, a constant is per site, and is to be multiplied by both coverages. The adsorbate's atoms vibrate harmonically on a rigid slab, with imaginary modes and those under 50 cm⁻¹ raised to that, which understates the entropy of what is loosely bound.", "°C": [200, 300, 400], "forward": {"rev-vdW-DF2_zero_point_change_to_the_top_eV": -0.19, "rev-vdW-DF2_prefactor_over_the_top_at_300_°C_per_s": "5.2e+12", "log10_rate_constant_per_s": {"rev-vdW-DF2": [3.4, 5.0, 6.2], "r²SCAN+rVV10": [3.5, 5.2, 6.3], "optB88-vdW": [2.1, 4.0, 5.3], "RPBE": [2.9, 4.7, 5.9], "range": [1.4, 1.2, 1.0], "range_without_RPBE": [1.4, 1.2, 1.0]}}, "backward": {"rev-vdW-DF2_zero_point_change_to_the_top_eV": -0.16, "rev-vdW-DF2_prefactor_over_the_top_at_300_°C_per_s": "6.6e+12", "log10_rate_constant_per_s": {"rev-vdW-DF2": [1.7, 3.7, 5.1], "r²SCAN+rVV10": [1.0, 3.1, 4.5], "optB88-vdW": [1.2, 3.3, 4.7], "RPBE": [2.2, 4.1, 5.4], "range": [1.2, 1.0, 0.9], "range_without_RPBE": [0.7, 0.6, 0.6]}}}, "in_rev-vdW-DF2": {"apart": {"Ir(CH2CHCHCH2)*": "Ir to 4 Ir; C to 1 Ir (×2)", "O*": "O to 2 Ir", "Ir(CH2CHCHCH)*": "Ir to 4 Ir; C to 2 Ir; C to 1 Ir", "OH*": "O to 2 Ir"}, "along_the_path": {"before": {"eV_against_the_top_on_the_structures_mesh": -0.66, "parting_C9–H11_Å": 1.1, "forming_H11–O12_Å": 2.0, "bonded": "Ir to 4 Ir; C to 2 Ir; H to 1 Ir; O to 2 Ir"}, "top": {"eV_against_the_top_on_the_structures_mesh": 0.0, "parting_C9–H11_Å": 1.43, "forming_H11–O12_Å": 1.16, "bonded": "Ir to 4 Ir; C to 2 Ir; H to 1 Ir; O to 2 Ir"}, "after": {"eV_against_the_top_on_the_structures_mesh": -0.7, "parting_C9–H11_Å": 2.41, "forming_H11–O12_Å": 0.98, "bonded": "Ir to 4 Ir; C to 2 Ir; O to 2 Ir"}}, "at_the_top": {"bonds_to_the_slab_Å": {"Ir1–Ir(s)": [2.52, 2.6, 2.62, 2.69], "C9–Ir(s)": [2.05, 2.32], "H10–Ir(s)": [1.88], "O12–Ir(s)": [2.03, 2.05]}, "own_bonds_Å": {"Ir1–C2": 2.12, "Ir1–C5": 2.16, "C2–C5": 1.44, "Ir1–C7": 2.28, "C5–C7": 1.43, "C7–C9": 1.46, "C9–H10": 1.19, "H11–O12": 1.16}, "bader_charge_e": -0.63, "bader_charges_e": {"Ir1": 0.15, "C2": -0.12, "C5": -0.07, "C7": -0.06, "C9": -0.39, "O12": -0.87}, "work_function_eV": {"clean": 5.81, "with_it": 4.9}, "d_band_centre_of_the_bonded_atoms_when_clean_eV": -2.02, "largest_move_of_a_slab_atom_Å": 0.13, "wavenumbers_cm-1": "1098i 68 104 109 130 172 199 297 352 360 397 455 487 517 544 558 708 722 814 874 915 928 1049 1152 1163 1193 1222 1259 1315 1399 1432 2100 2999 3004 3066 3099", "structure_Å": "Ir1 0.00 0.00 1.77; C2 0.12 0.19 3.88; H3 1.09 0.48 4.29; H4 -0.29 -0.74 4.30; C5 -0.76 1.20 3.39; H6 -0.47 2.26 3.35; C7 -1.94 0.75 2.71; H8 -2.44 -0.16 3.05; C9 -2.61 1.63 1.76; H10 -3.79 1.68 1.90; H11 -2.63 3.06 1.87; O12 -2.78 4.15 1.52; Ir(s) -1.42 -1.31 0.03; Ir(s) -1.45 1.50 0.08; Ir(s) 1.33 -1.28 0.05; Ir(s) 1.32 1.46 0.06; Ir(s) -4.20 1.40 0.08; Ir(s) -4.20 4.22 0.08; Ir(s) -1.34 4.25 0.06"}}, "run_times": ["a search for a fragment's poses with the learned potential PET-MAD (91 atoms): 648 s on 16 vCPUs (Intel Xeon).", "a search for a step's saddles with the learned potential PET-MAD (92 atoms): 2,254 s on 16 vCPUs (Intel Xeon).", "rev-vdW-DF2 search for a saddle and its ends in our DFT code, with the learned potential PET-MAD choosing the steps (92 atoms): 1,244 s on 16 vCPUs (Intel Xeon).", "rev-vdW-DF2 relaxation of a slab in our DFT code (80 atoms): 58 s on 16 vCPUs (Intel Xeon).", "rev-vdW-DF2 single point on a slab in our DFT code, with a search for lower electronic states, 3 runs (80 to 92 atoms): 29 to 641 s each on 16 vCPUs (AMD EPYC).", "r²SCAN+rVV10 single point on a slab in our DFT code, with a search for lower electronic states, 2 runs (80 to 92 atoms): 193 to 450 s each on 16 vCPUs (AMD EPYC, Intel Xeon).", "optB88-vdW single point on a slab in our DFT code, with a search for lower electronic states, 2 runs (80 to 92 atoms): 49 to 118 s each on 16 vCPUs (AMD EPYC, Intel Xeon).", "RPBE single point on a slab in our DFT code, with a search for lower electronic states, 2 runs (80 to 92 atoms): 56 to 101 s each on 16 vCPUs (AMD EPYC, Intel Xeon).", "searches for saddles and their ends with a learned potential, and not DFT (92 atoms): 18 s on one shared H100.", "rev-vdW-DF2 force constants of an adsorbate by finite differences in our DFT code, 2 runs (92 atoms): 775 to 1,747 s each on 16 vCPUs (AMD EPYC, Intel Xeon)."]}